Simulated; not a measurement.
{"series": "A molecule breaks one of a surface atom's bonds (the etchant: H₂; the proton's relay: none; the atom's end groups: F₃; the atom's bonds to the solid: 1; the earlier steps: 2 × HF; the kind of bond: one to the solid)", "what_changes": "the surface and its site", "about": "These values are gathered from the members' own records, and the series may have further members that aren't given here. A pair of members is compared in the methods that have both. The methods disagree on it if two put it in opposite orders, each by more than any stated margin, and it's otherwise too close to tell if one is within that margin. Signs are counted likewise. A percentage is null where the mean size is within the margin. Agreement between methods doesn't show that they're right.", "quantities": [{"quantity": "the barrier from the lowest earlier minimum on the surface to the saddle, in eV", "methods_and_checks": ["Plane-wave PAW DFT on slabs in VASP 6.6.1, with no zero-point terms. A learned potential proposed the structures, r²SCAN+rVV10 converged them, and any other method is a single point on those. Where 17 saddles from the same search were set against experiments, mostly for small molecules on silicon and metals, r²SCAN+rVV10's energy from the gas was off by 0.38 eV on average (70% of their mean size), and too low in 16. Against seven measured activation energies of eliminations from silanes, halodisilanes and germanes in the gas, r²SCAN+rVV10 with zero-point terms was off by 0.18 eV on average (8%), and missed our mark on the changes between like reactions (0.28 eV off, or about 100% of their mean size). On those molecules ωB97M-V (7%) and CCSD(T) (5%) met our marks. The highest step of one atom's removal didn't predict the measured activation energies of eight whole etches of Si and SiO₂, and missed our mark. Three of those, all by halogens or their atoms, had a stage for which no path to a stable product was found, and the other five were off by 0.8 eV on average (about 80%). These checks, and any counts of repeated searches, are from calculations in our DFT code, another code. The quickest 26 of 28 steps that were searched afresh in both codes had the same sort of outcome, though in one a search found only a part of the path. Their r²SCAN+rVV10 barriers and other energies differed by a mean 0.018 eV (under 2%), and by at most 0.05 eV but for two reaction energies (0.13 and 0.28 eV), whose searches probably found different products. The other 2 weren't compared. RPBE has no dispersion term, so can put a state that dispersion binds, as it does a large adsorbed molecule, far too high. The methods' agreement is therefore also counted without it. A value “on a cluster” is a hybrid's on the slab, corrected to the named method on a cluster that is cut from it, and so isn't independent of that hybrid's."], "members": [{"member": "amorphous SiO₂ with 4.1 OH per nm²; site 1; (*O)SiF₃; bond to *O (a back bond)", "note": "Its own record lists a doubt.", "r²SCAN+rVV10": 2.39, "CCSD(T) on a cluster": 2.68, "HSE06-D3(BJ)": 2.39, "rev-vdW-DF2": 2.31, "RPBE": 2.42, "ωB97M-V on a cluster": 2.52}, {"member": "α-cristobalite SiO₂(101) with 4.9 single silanols per nm²; site 1; (*O)SiF₃; bond to *O (a back bond)", "r²SCAN+rVV10": 2.23, "CCSD(T) on a cluster": 2.59, "HSE06-D3(BJ)": 2.29, "rev-vdW-DF2": 2.22, "RPBE": 2.67, "ωB97M-V on a cluster": 2.42}, {"member": "β-Si₃N₄(0001) with 6.0 NH₂ and 6.0 NH per nm²; site 1; (*N)SiF₃; bond to *N (a back bond)", "note": "Its own record lists a doubt. It counts from a form of the surface 0.13 eV below the prepared one.", "r²SCAN+rVV10": 1.85, "CCSD(T) on a cluster": 2.1, "HSE06-D3(BJ)": 1.87, "rev-vdW-DF2": 1.85, "RPBE": 1.91, "ωB97M-V on a cluster": 2.05}], "agreement": {"margin": 0.03, "all methods but CCSD(T) on a cluster and RPBE and ωB97M-V on a cluster": {"on_each_member's_sign": {"agree": 3, "disagree": 0}, "on_each_pair's_order": {"agree": 3, "disagree": 0}}, "all methods": {"on_each_member's_sign": {"agree": 3, "disagree": 0}, "on_each_pair's_order": {"agree": 2, "disagree": 1}}, "HSE06-D3(BJ) against r²SCAN+rVV10": {"on_each_member's_sign": {"agree": 3, "disagree": 0}, "on_each_pair's_order": {"agree": 3, "disagree": 0}, "mean_difference": 0.0267, "mean_absolute_difference_as_percent_of_the_mean_size": 1.2, "mean_absolute_difference_in_changes_between_members_as_percent_of_their_mean_size": 11.1}, "rev-vdW-DF2 against r²SCAN+rVV10": {"on_each_member's_sign": {"agree": 3, "disagree": 0}, "on_each_pair's_order": {"agree": 3, "disagree": 0}, "mean_difference": -0.03, "mean_absolute_difference_as_percent_of_the_mean_size": 1.4, "mean_absolute_difference_in_changes_between_members_as_percent_of_their_mean_size": 14.8}, "CCSD(T) on a cluster against r²SCAN+rVV10": {"on_each_member's_sign": {"agree": 3, "disagree": 0}, "on_each_pair's_order": {"agree": 3, "disagree": 0}, "mean_difference": 0.3, "mean_absolute_difference_as_percent_of_the_mean_size": 13.9, "mean_absolute_difference_in_changes_between_members_as_percent_of_their_mean_size": 20.4}, "RPBE against r²SCAN+rVV10": {"on_each_member's_sign": {"agree": 3, "disagree": 0}, "on_each_pair's_order": {"agree": 2, "disagree": 1}, "mean_difference": 0.177, "mean_absolute_difference_as_percent_of_the_mean_size": 8.2, "mean_absolute_difference_in_changes_between_members_as_percent_of_their_mean_size": 75.9}, "ωB97M-V on a cluster against r²SCAN+rVV10": {"on_each_member's_sign": {"agree": 3, "disagree": 0}, "on_each_pair's_order": {"agree": 3, "disagree": 0}, "mean_difference": 0.173, "mean_absolute_difference_as_percent_of_the_mean_size": 8.0, "mean_absolute_difference_in_changes_between_members_as_percent_of_their_mean_size": 13.0}}}, {"quantity": "the largest rise on the whole way from the reactants to the products, any desorption included, in eV", "methods_and_checks": ["Plane-wave PAW DFT on slabs in VASP 6.6.1, with no zero-point terms. A learned potential proposed the structures, r²SCAN+rVV10 converged them, and any other method is a single point on those. Where 17 saddles from the same search were set against experiments, mostly for small molecules on silicon and metals, r²SCAN+rVV10's energy from the gas was off by 0.38 eV on average (70% of their mean size), and too low in 16. Against seven measured activation energies of eliminations from silanes, halodisilanes and germanes in the gas, r²SCAN+rVV10 with zero-point terms was off by 0.18 eV on average (8%), and missed our mark on the changes between like reactions (0.28 eV off, or about 100% of their mean size). On those molecules ωB97M-V (7%) and CCSD(T) (5%) met our marks. The highest step of one atom's removal didn't predict the measured activation energies of eight whole etches of Si and SiO₂, and missed our mark. Three of those, all by halogens or their atoms, had a stage for which no path to a stable product was found, and the other five were off by 0.8 eV on average (about 80%). These checks, and any counts of repeated searches, are from calculations in our DFT code, another code. The quickest 26 of 28 steps that were searched afresh in both codes had the same sort of outcome, though in one a search found only a part of the path. Their r²SCAN+rVV10 barriers and other energies differed by a mean 0.018 eV (under 2%), and by at most 0.05 eV but for two reaction energies (0.13 and 0.28 eV), whose searches probably found different products. The other 2 weren't compared. RPBE has no dispersion term, so can put a state that dispersion binds, as it does a large adsorbed molecule, far too high. The methods' agreement is therefore also counted without it. A value “on a cluster” is a hybrid's on the slab, corrected to the named method on a cluster that is cut from it, and so isn't independent of that hybrid's."], "members": [{"member": "amorphous SiO₂ with 4.1 OH per nm²; site 1; (*O)SiF₃; bond to *O (a back bond)", "note": "Its own record lists a doubt.", "r²SCAN+rVV10": 2.39, "CCSD(T) on a cluster": 2.68, "HSE06-D3(BJ)": 2.39, "rev-vdW-DF2": 2.31, "RPBE": 2.42, "ωB97M-V on a cluster": 2.52}, {"member": "α-cristobalite SiO₂(101) with 4.9 single silanols per nm²; site 1; (*O)SiF₃; bond to *O (a back bond)", "r²SCAN+rVV10": 2.23, "CCSD(T) on a cluster": 2.59, "HSE06-D3(BJ)": 2.29, "rev-vdW-DF2": 2.22, "RPBE": 2.77, "ωB97M-V on a cluster": 2.42}, {"member": "β-Si₃N₄(0001) with 6.0 NH₂ and 6.0 NH per nm²; site 1; (*N)SiF₃; bond to *N (a back bond)", "note": "Its own record lists a doubt. It counts from a form of the surface 0.13 eV below the prepared one.", "r²SCAN+rVV10": 1.85, "CCSD(T) on a cluster": 2.1, "HSE06-D3(BJ)": 1.87, "rev-vdW-DF2": 1.85, "RPBE": 1.91, "ωB97M-V on a cluster": 2.05}], "agreement": {"margin": 0.03, "all methods but CCSD(T) on a cluster and RPBE and ωB97M-V on a cluster": {"on_each_member's_sign": {"agree": 3, "disagree": 0}, "on_each_pair's_order": {"agree": 3, "disagree": 0}}, "all methods": {"on_each_member's_sign": {"agree": 3, "disagree": 0}, "on_each_pair's_order": {"agree": 2, "disagree": 1}}, "HSE06-D3(BJ) against r²SCAN+rVV10": {"on_each_member's_sign": {"agree": 3, "disagree": 0}, "on_each_pair's_order": {"agree": 3, "disagree": 0}, "mean_difference": 0.0267, "mean_absolute_difference_as_percent_of_the_mean_size": 1.2, "mean_absolute_difference_in_changes_between_members_as_percent_of_their_mean_size": 11.1}, "rev-vdW-DF2 against r²SCAN+rVV10": {"on_each_member's_sign": {"agree": 3, "disagree": 0}, "on_each_pair's_order": {"agree": 3, "disagree": 0}, "mean_difference": -0.03, "mean_absolute_difference_as_percent_of_the_mean_size": 1.4, "mean_absolute_difference_in_changes_between_members_as_percent_of_their_mean_size": 14.8}, "CCSD(T) on a cluster against r²SCAN+rVV10": {"on_each_member's_sign": {"agree": 3, "disagree": 0}, "on_each_pair's_order": {"agree": 3, "disagree": 0}, "mean_difference": 0.3, "mean_absolute_difference_as_percent_of_the_mean_size": 13.9, "mean_absolute_difference_in_changes_between_members_as_percent_of_their_mean_size": 20.4}, "RPBE against r²SCAN+rVV10": {"on_each_member's_sign": {"agree": 3, "disagree": 0}, "on_each_pair's_order": {"agree": 2, "disagree": 1}, "mean_difference": 0.21, "mean_absolute_difference_as_percent_of_the_mean_size": 9.7, "mean_absolute_difference_in_changes_between_members_as_percent_of_their_mean_size": 94.4}, "ωB97M-V on a cluster against r²SCAN+rVV10": {"on_each_member's_sign": {"agree": 3, "disagree": 0}, "on_each_pair's_order": {"agree": 3, "disagree": 0}, "mean_difference": 0.173, "mean_absolute_difference_as_percent_of_the_mean_size": 8.0, "mean_absolute_difference_in_changes_between_members_as_percent_of_their_mean_size": 13.0}}}, {"quantity": "the saddle's energy from the gas, in eV", "methods_and_checks": ["Plane-wave PAW DFT on slabs in VASP 6.6.1, with no zero-point terms. A learned potential proposed the structures, r²SCAN+rVV10 converged them, and any other method is a single point on those. Where 17 saddles from the same search were set against experiments, mostly for small molecules on silicon and metals, r²SCAN+rVV10's energy from the gas was off by 0.38 eV on average (70% of their mean size), and too low in 16. Against seven measured activation energies of eliminations from silanes, halodisilanes and germanes in the gas, r²SCAN+rVV10 with zero-point terms was off by 0.18 eV on average (8%), and missed our mark on the changes between like reactions (0.28 eV off, or about 100% of their mean size). On those molecules ωB97M-V (7%) and CCSD(T) (5%) met our marks. The highest step of one atom's removal didn't predict the measured activation energies of eight whole etches of Si and SiO₂, and missed our mark. Three of those, all by halogens or their atoms, had a stage for which no path to a stable product was found, and the other five were off by 0.8 eV on average (about 80%). These checks, and any counts of repeated searches, are from calculations in our DFT code, another code. The quickest 26 of 28 steps that were searched afresh in both codes had the same sort of outcome, though in one a search found only a part of the path. Their r²SCAN+rVV10 barriers and other energies differed by a mean 0.018 eV (under 2%), and by at most 0.05 eV but for two reaction energies (0.13 and 0.28 eV), whose searches probably found different products. The other 2 weren't compared. RPBE has no dispersion term, so can put a state that dispersion binds, as it does a large adsorbed molecule, far too high. The methods' agreement is therefore also counted without it. A value “on a cluster” is a hybrid's on the slab, corrected to the named method on a cluster that is cut from it, and so isn't independent of that hybrid's."], "members": [{"member": "amorphous SiO₂ with 4.1 OH per nm²; site 1; (*O)SiF₃; bond to *O (a back bond)", "note": "Its own record lists a doubt.", "r²SCAN+rVV10": 2.31, "CCSD(T) on a cluster": 2.59, "HSE06-D3(BJ)": 2.29, "rev-vdW-DF2": 2.22, "RPBE": 2.44, "ωB97M-V on a cluster": 2.43}, {"member": "α-cristobalite SiO₂(101) with 4.9 single silanols per nm²; site 1; (*O)SiF₃; bond to *O (a back bond)", "r²SCAN+rVV10": 2.16, "CCSD(T) on a cluster": 2.51, "HSE06-D3(BJ)": 2.21, "rev-vdW-DF2": 2.18, "RPBE": 2.77, "ωB97M-V on a cluster": 2.34}, {"member": "β-Si₃N₄(0001) with 6.0 NH₂ and 6.0 NH per nm²; site 1; (*N)SiF₃; bond to *N (a back bond)", "note": "Its own record lists a doubt. It counts from a form of the surface 0.13 eV below the prepared one.", "r²SCAN+rVV10": 1.78, "CCSD(T) on a cluster": 2.02, "HSE06-D3(BJ)": 1.78, "rev-vdW-DF2": 1.78, "RPBE": 1.94, "ωB97M-V on a cluster": 1.97}], "agreement": {"margin": 0.03, "all methods but CCSD(T) on a cluster and RPBE and ωB97M-V on a cluster": {"on_each_member's_sign": {"agree": 3, "disagree": 0}, "on_each_pair's_order": {"agree": 3, "disagree": 0}}, "all methods": {"on_each_member's_sign": {"agree": 3, "disagree": 0}, "on_each_pair's_order": {"agree": 2, "disagree": 1}}, "HSE06-D3(BJ) against r²SCAN+rVV10": {"on_each_member's_sign": {"agree": 3, "disagree": 0}, "on_each_pair's_order": {"agree": 3, "disagree": 0}, "mean_difference": 0.01, "mean_absolute_difference_as_percent_of_the_mean_size": 1.1, "mean_absolute_difference_in_changes_between_members_as_percent_of_their_mean_size": 13.2}, "rev-vdW-DF2 against r²SCAN+rVV10": {"on_each_member's_sign": {"agree": 3, "disagree": 0}, "on_each_pair's_order": {"agree": 3, "disagree": 0}, "mean_difference": -0.0233, "mean_absolute_difference_as_percent_of_the_mean_size": 1.8, "mean_absolute_difference_in_changes_between_members_as_percent_of_their_mean_size": 20.8}, "CCSD(T) on a cluster against r²SCAN+rVV10": {"on_each_member's_sign": {"agree": 3, "disagree": 0}, "on_each_pair's_order": {"agree": 3, "disagree": 0}, "mean_difference": 0.29, "mean_absolute_difference_as_percent_of_the_mean_size": 13.9, "mean_absolute_difference_in_changes_between_members_as_percent_of_their_mean_size": 20.8}, "RPBE against r²SCAN+rVV10": {"on_each_member's_sign": {"agree": 3, "disagree": 0}, "on_each_pair's_order": {"agree": 2, "disagree": 1}, "mean_difference": 0.3, "mean_absolute_difference_as_percent_of_the_mean_size": 14.4, "mean_absolute_difference_in_changes_between_members_as_percent_of_their_mean_size": 90.6}, "ωB97M-V on a cluster against r²SCAN+rVV10": {"on_each_member's_sign": {"agree": 3, "disagree": 0}, "on_each_pair's_order": {"agree": 3, "disagree": 0}, "mean_difference": 0.163, "mean_absolute_difference_as_percent_of_the_mean_size": 7.8, "mean_absolute_difference_in_changes_between_members_as_percent_of_their_mean_size": 13.2}}}, {"quantity": "the adsorption energy, in eV", "methods_and_checks": ["Plane-wave PAW DFT on slabs in VASP 6.6.1, with no zero-point terms. A learned potential proposed the structures, r²SCAN+rVV10 converged them, and any other method is a single point on those. Where 17 saddles from the same search were set against experiments, mostly for small molecules on silicon and metals, r²SCAN+rVV10's energy from the gas was off by 0.38 eV on average (70% of their mean size), and too low in 16. Against seven measured activation energies of eliminations from silanes, halodisilanes and germanes in the gas, r²SCAN+rVV10 with zero-point terms was off by 0.18 eV on average (8%), and missed our mark on the changes between like reactions (0.28 eV off, or about 100% of their mean size). On those molecules ωB97M-V (7%) and CCSD(T) (5%) met our marks. The highest step of one atom's removal didn't predict the measured activation energies of eight whole etches of Si and SiO₂, and missed our mark. Three of those, all by halogens or their atoms, had a stage for which no path to a stable product was found, and the other five were off by 0.8 eV on average (about 80%). These checks, and any counts of repeated searches, are from calculations in our DFT code, another code. The quickest 26 of 28 steps that were searched afresh in both codes had the same sort of outcome, though in one a search found only a part of the path. Their r²SCAN+rVV10 barriers and other energies differed by a mean 0.018 eV (under 2%), and by at most 0.05 eV but for two reaction energies (0.13 and 0.28 eV), whose searches probably found different products. The other 2 weren't compared. RPBE has no dispersion term, so can put a state that dispersion binds, as it does a large adsorbed molecule, far too high. The methods' agreement is therefore also counted without it. A value “on a cluster” is a hybrid's on the slab, corrected to the named method on a cluster that is cut from it, and so isn't independent of that hybrid's."], "members": [{"member": "amorphous SiO₂ with 4.1 OH per nm²; site 1; (*O)SiF₃; bond to *O (a back bond)", "note": "Its own record lists a doubt.", "r²SCAN+rVV10": -0.08, "CCSD(T) on a cluster": -0.09, "HSE06-D3(BJ)": -0.1, "rev-vdW-DF2": -0.08, "RPBE": 0.02, "ωB97M-V on a cluster": -0.09}, {"member": "α-cristobalite SiO₂(101) with 4.9 single silanols per nm²; site 1; (*O)SiF₃; bond to *O (a back bond)", "r²SCAN+rVV10": -0.06, "CCSD(T) on a cluster": -0.08, "HSE06-D3(BJ)": -0.08, "rev-vdW-DF2": -0.05, "RPBE": 0.11, "ωB97M-V on a cluster": -0.08}, {"member": "β-Si₃N₄(0001) with 6.0 NH₂ and 6.0 NH per nm²; site 1; (*N)SiF₃; bond to *N (a back bond)", "note": "Its own record lists a doubt. It counts from a form of the surface 0.13 eV below the prepared one.", "r²SCAN+rVV10": -0.07, "CCSD(T) on a cluster": -0.08, "HSE06-D3(BJ)": -0.08, "rev-vdW-DF2": -0.07, "RPBE": 0.03, "ωB97M-V on a cluster": -0.08}], "agreement": {"margin": 0.03, "all methods but CCSD(T) on a cluster and RPBE and ωB97M-V on a cluster": {"on_each_member's_sign": {"agree": 3, "disagree": 0}, "on_each_pair's_order": {"agree": 0, "disagree": 0, "too_close_to_tell": 3}}, "all methods": {"on_each_member's_sign": {"agree": 0, "disagree": 1, "too_close_to_tell": 2}, "on_each_pair's_order": {"agree": 0, "disagree": 0, "too_close_to_tell": 3}}, "HSE06-D3(BJ) against r²SCAN+rVV10": {"on_each_member's_sign": {"agree": 3, "disagree": 0}, "on_each_pair's_order": {"agree": 0, "disagree": 0, "too_close_to_tell": 3}, "mean_difference": -0.0167, "mean_absolute_difference_as_percent_of_the_mean_size": 23.8, "mean_absolute_difference_in_changes_between_members_as_percent_of_their_mean_size": null}, "rev-vdW-DF2 against r²SCAN+rVV10": {"on_each_member's_sign": {"agree": 3, "disagree": 0}, "on_each_pair's_order": {"agree": 0, "disagree": 0, "too_close_to_tell": 3}, "mean_difference": 0.00333, "mean_absolute_difference_as_percent_of_the_mean_size": 4.8, "mean_absolute_difference_in_changes_between_members_as_percent_of_their_mean_size": null}, "CCSD(T) on a cluster against r²SCAN+rVV10": {"on_each_member's_sign": {"agree": 3, "disagree": 0}, "on_each_pair's_order": {"agree": 0, "disagree": 0, "too_close_to_tell": 3}, "mean_difference": -0.0133, "mean_absolute_difference_as_percent_of_the_mean_size": 19.0, "mean_absolute_difference_in_changes_between_members_as_percent_of_their_mean_size": null}, "RPBE against r²SCAN+rVV10": {"on_each_member's_sign": {"agree": 0, "disagree": 1, "too_close_to_tell": 2}, "on_each_pair's_order": {"agree": 0, "disagree": 0, "too_close_to_tell": 3}, "mean_difference": 0.123, "mean_absolute_difference_as_percent_of_the_mean_size": 176.2, "mean_absolute_difference_in_changes_between_members_as_percent_of_their_mean_size": null}, "ωB97M-V on a cluster against r²SCAN+rVV10": {"on_each_member's_sign": {"agree": 3, "disagree": 0}, "on_each_pair's_order": {"agree": 0, "disagree": 0, "too_close_to_tell": 3}, "mean_difference": -0.0133, "mean_absolute_difference_as_percent_of_the_mean_size": 19.0, "mean_absolute_difference_in_changes_between_members_as_percent_of_their_mean_size": null}}}, {"quantity": "the reaction energy, in eV", "methods_and_checks": ["Plane-wave PAW DFT on slabs in VASP 6.6.1, with no zero-point terms. A learned potential proposed the structures, r²SCAN+rVV10 converged them, and any other method is a single point on those. Where 17 saddles from the same search were set against experiments, mostly for small molecules on silicon and metals, r²SCAN+rVV10's energy from the gas was off by 0.38 eV on average (70% of their mean size), and too low in 16. Against seven measured activation energies of eliminations from silanes, halodisilanes and germanes in the gas, r²SCAN+rVV10 with zero-point terms was off by 0.18 eV on average (8%), and missed our mark on the changes between like reactions (0.28 eV off, or about 100% of their mean size). On those molecules ωB97M-V (7%) and CCSD(T) (5%) met our marks. The highest step of one atom's removal didn't predict the measured activation energies of eight whole etches of Si and SiO₂, and missed our mark. Three of those, all by halogens or their atoms, had a stage for which no path to a stable product was found, and the other five were off by 0.8 eV on average (about 80%). These checks, and any counts of repeated searches, are from calculations in our DFT code, another code. The quickest 26 of 28 steps that were searched afresh in both codes had the same sort of outcome, though in one a search found only a part of the path. Their r²SCAN+rVV10 barriers and other energies differed by a mean 0.018 eV (under 2%), and by at most 0.05 eV but for two reaction energies (0.13 and 0.28 eV), whose searches probably found different products. The other 2 weren't compared. RPBE has no dispersion term, so can put a state that dispersion binds, as it does a large adsorbed molecule, far too high. The methods' agreement is therefore also counted without it. A value “on a cluster” is a hybrid's on the slab, corrected to the named method on a cluster that is cut from it, and so isn't independent of that hybrid's."], "members": [{"member": "amorphous SiO₂ with 4.1 OH per nm²; site 1; (*O)SiF₃; bond to *O (a back bond)", "note": "Its own record lists a doubt. It's to the lowest product found. The path's own is +1.35 eV in r²SCAN+rVV10.", "r²SCAN+rVV10": 1.16, "HSE06-D3(BJ)": 1.02, "rev-vdW-DF2": 0.98, "RPBE": 0.62}, {"member": "α-cristobalite SiO₂(101) with 4.9 single silanols per nm²; site 1; (*O)SiF₃; bond to *O (a back bond)", "r²SCAN+rVV10": 1.21, "CCSD(T) on a cluster": 1.24, "HSE06-D3(BJ)": 1.11, "rev-vdW-DF2": 1.05, "RPBE": 0.64, "ωB97M-V on a cluster": 1.2}, {"member": "β-Si₃N₄(0001) with 6.0 NH₂ and 6.0 NH per nm²; site 1; (*N)SiF₃; bond to *N (a back bond)", "note": "Its own record lists a doubt. It counts from a form of the surface 0.13 eV below the prepared one.", "r²SCAN+rVV10": 0.8, "CCSD(T) on a cluster": 0.67, "HSE06-D3(BJ)": 0.71, "rev-vdW-DF2": 0.7, "RPBE": 0.05, "ωB97M-V on a cluster": 0.75}], "agreement": {"margin": 0.03, "all methods but RPBE and CCSD(T) on a cluster and ωB97M-V on a cluster": {"on_each_member's_sign": {"agree": 3, "disagree": 0}, "on_each_pair's_order": {"agree": 3, "disagree": 0}}, "all methods": {"on_each_member's_sign": {"agree": 3, "disagree": 0}, "on_each_pair's_order": {"agree": 2, "disagree": 0, "too_close_to_tell": 1}}, "HSE06-D3(BJ) against r²SCAN+rVV10": {"on_each_member's_sign": {"agree": 3, "disagree": 0}, "on_each_pair's_order": {"agree": 3, "disagree": 0}, "mean_difference": -0.11, "mean_absolute_difference_as_percent_of_the_mean_size": 10.4, "mean_absolute_difference_in_changes_between_members_as_percent_of_their_mean_size": 12.2}, "rev-vdW-DF2 against r²SCAN+rVV10": {"on_each_member's_sign": {"agree": 3, "disagree": 0}, "on_each_pair's_order": {"agree": 3, "disagree": 0}, "mean_difference": -0.147, "mean_absolute_difference_as_percent_of_the_mean_size": 13.9, "mean_absolute_difference_in_changes_between_members_as_percent_of_their_mean_size": 19.5}, "RPBE against r²SCAN+rVV10": {"on_each_member's_sign": {"agree": 3, "disagree": 0}, "on_each_pair's_order": {"agree": 2, "disagree": 0, "too_close_to_tell": 1}, "mean_difference": -0.62, "mean_absolute_difference_as_percent_of_the_mean_size": 58.7, "mean_absolute_difference_in_changes_between_members_as_percent_of_their_mean_size": 51.2}, "CCSD(T) on a cluster against r²SCAN+rVV10": {"on_each_member's_sign": {"agree": 2, "disagree": 0}, "on_each_pair's_order": {"agree": 1, "disagree": 0}, "mean_difference": -0.05, "mean_absolute_difference_as_percent_of_the_mean_size": 8.0, "mean_absolute_difference_in_changes_between_members_as_percent_of_their_mean_size": 39.0}, "ωB97M-V on a cluster against r²SCAN+rVV10": {"on_each_member's_sign": {"agree": 2, "disagree": 0}, "on_each_pair's_order": {"agree": 1, "disagree": 0}, "mean_difference": -0.03, "mean_absolute_difference_as_percent_of_the_mean_size": 3.0, "mean_absolute_difference_in_changes_between_members_as_percent_of_their_mean_size": 9.8}}}]}